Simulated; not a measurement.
{"subject": "A step of wet etching: the Si–F bond of Si(SiH₃)₃–F, attacked in water by H₃O⁺ (hydrolysis), with no further water molecules", "context": "The cluster is a free molecule that stands for one site of silicon after a halogen's etch, with no lattice to hold it. The etchant is met in acid baths. Clusters and etchants are crossed systematically, so this needn't be a workable etch, and one step's rate isn't a film's etch rate.", "cluster_smiles": "[SiH3][Si:1]([SiH3])([SiH3])[F:2]", "etchant_smiles": "[OH3+:3]", "numbered_atoms": "1 is the centre, 2 leaves it, and 3 or an atom like it attacks. Protons on N, O, S and halogens are free to move, so the names are of the starting forms.", "total_charge": 1, "method": {"search": "A learned potential (OrbMol-v2), with a correction for the solvent that we fitted to DFT, searched at random for the complexes, intermediates and saddles, with protons passing directly or by way of the other molecules. It kept only paths on which the named etchant breaks the named bond, though a water may bind the centre too, and which leave the cluster's other bonds whole. So an attack by another of the molecules, on another bond or on a capping group may be faster. Most of that search ran on a quicker network that we taught to copy the potential, which then refined the lowest. All structures are closed shells, so no path by way of radicals, or of the solid's own electrons and holes, was searched.", "structures_and_vibrations": "B3LYP-D4 in PySCF, in a C-PCM continuum of water with SMD's radii (but at least 2 Å for metals), then converged the lowest candidates, followed each saddle downhill to both its ends by relaxations in short steps, and gave the vibrations, by differences of its forces. Its basis is def2-SVP on H to F, and def2-TZVP on heavier atoms without the main groups' f functions, with diffuse functions on N, chalcogens and halogens. Every structure, vibration and energy here is from DFT or beyond. ", "energies": "Final energies are single points by PySCF, in the def2-TZVPD basis with density fitting, in SMD's continuum of water at 25 °C, with SMD18's radii for Br and I and at least 2 Å for each metal. Elements past Kr have def2's scalar-relativistic core potentials, and there is no other relativity, no spin–orbit coupling and no counterpoise correction. The second continuum is C-PCM, with 1.2 times the van der Waals radii (1.32 Å for H, and at least 2.4 Å for metals) and no surface tensions. The values in a vacuum are on the same structures. There most ions with two or more negative charges don't bind their last electrons, which only the basis holds in. CCSD(T) is a composite estimate of its basis limit in a vacuum, with ωB97M-V's solvation energy added: Hartree–Fock in quadruple zeta, MP2's correlation extrapolated from triple and quadruple zeta (both by PySCF), and Psi4's DLPNO-CCSD(T) less its local MP2 in triple zeta, with its normal cut-offs, but for a tight one on pairs and looser ones on triples. The bases are jun-cc-pV(n+d)Z for H, B to F and Al to Cl, cc-pwCVnZ for the d block, and aug-cc-pwCVnZ less its highest diffuse shell for the heavier p block, with core potentials from Cu on. The d block's outer cores and the heavier p block's d shells are correlated, and other cores are frozen. On 14 small reactions of ours, the local approximation was 0.014 eV (0.6% of their mean size) from canonical CCSD(T) on average, and at most 0.04 eV (3%), and bound every complex a little too weakly.", "charges_and_bond_orders": "Charges, Wiberg's bond orders (both in intrinsic atomic orbitals) and frontier levels are ωB97M-V's in SMD. Atoms are numbered by their lines in that point's own structure, and angles are in degrees.", "free_energies": "A free energy adds to each method's energy the zero-point and thermal terms of a rigid rotor and harmonic oscillator, with Grimme's free-rotor entropy for soft modes, at 1 mol/L. Each state is the lowest arrangement that was found for it, with no symmetry number or entropy of conformers, so values are for one bond. Changes of conformer and of hydrogen bonds, the moves of protons away from an intermediate's centre or within the reactants' and products' complexes, and a metal's uptake of water are all taken to be fast.", "barriers_and_rates": "The barrier is the largest rise in free energy along the path, from the separate reactants, their complex, or any intermediate that is reached before that rise's top. B3LYP-D4, with estimated thermal terms, judges which minima off the path are so reached. But where such a minimum seemed deep enough to raise the barrier, and its way in lay within about 30 kJ/mol of that top, ωB97M-V at 25 °C settles it for all methods. Every method's barrier is along the path that is lowest by ωB97M-V, which needn't be its own lowest. Rates are Eyring's, with no tunnelling or recrossing. The continuum is that of pure water at 25 °C at every temperature, which is a rough stand-in for a hot or concentrated bath, and its own entropy is counted in the energy. Bringing molecules together costs a gas's entropy here, so a barrier from the separate reactants probably grows too fast with temperature, by roughly 15 kJ/mol in 100 K, and these rates give no reliable activation energy."}, "known_errors": "These calculations missed their check against measurements, in every method. On 31 measured rates of molecules in water, ωB97M-V's barriers are 13 kJ/mol (17%) off on average, which is over a hundredfold in rate. It orders 49 of 53 clearly different pairs of molecules' rates rightly, but its differences are about as far off as the measured ones are large. Against 19 etch rates of Si, Ge and their compounds, each taken as one site's barrier, it's 27 kJ/mol (30%) off, and orders only 16 of 21 clear pairs rightly, so it doesn't predict selectivities. Its 22 activation energies are 30 kJ/mol (51%) too low on average. No molecule tested an oxidation, fluoride's attack on Si, or any bond of Si or Ge but Si–O, and nothing tested HfO₂, ZrO₂, a low-k film or any III–V compound but AlN. The continuum alone hydrates a small ion too weakly, so with few waters the separate reactants lie too high, by tens of kJ/mol where there are none, and the levels above them are too low. The barrier can still be much higher, with so little water to carry a proton or hydrate the group that leaves. Water's own path also runs in such a bath, so a barrier above water's doesn't mean that this etchant slows the step. In our own tests, three new searches in place of the one, with an earlier and less thorough way of following them up, moved 102 barriers by 4 kJ/mol (6%) on average, 13 of them by over 10, and by at most 26. Converging and vibrating the structures again in a triple-zeta basis on every atom moved 21 smaller cases' barriers by 1.2 kJ/mol (1.4%) on average, and by at most 4. The forces leave out the grid's response. Adding it, on a finer grid, moved 34 structures' free energies by 0.3 kJ/mol on average (0.4% of a typical barrier), and by at most 3.", "separate_reactants": {"about": "The zero of every level is the cluster alone at 1 mol/L, and the etchant together with its waters at 1 mol/L, each in the continuum.", "cluster": {"centre": "Si2", "centre's_charge": 0.55, "centre's_neighbours": [{"atoms": "Si2–F1", "group": "F, which leaves", "length_ang": 1.655, "bond_order": 0.59, "charge": -0.59, "hydrogen_bonds_accepted": 0}, {"atoms": "Si2–Si3", "group": "SiH₃", "length_ang": 2.353, "bond_order": 0.97, "charge": 0.38, "angle_from_the_leaving_atom": 108}, {"atoms": "Si2–Si4", "group": "SiH₃", "length_ang": 2.353, "bond_order": 0.97, "charge": 0.38, "angle_from_the_leaving_atom": 108}, {"atoms": "Si2–Si5", "group": "SiH₃", "length_ang": 2.353, "bond_order": 0.97, "charge": 0.38, "angle_from_the_leaving_atom": 108}], "highest_filled_eV": -9.659, "lowest_empty_eV": 0.557}, "etchant_with_its_waters": {"molecules": "H₃O⁺", "highest_filled_eV": -15.674}}, "mechanism": "direct: no adduct of the new group was found to lie on the path", "lowest_path_found": [{"point": "the reactants' complex", "molecules": "Si₄H₉F + H₃O⁺", "free_energy_at_25_C_kJ_per_mol": {"ωB97M-V": 21.2, "PBE0-D3(BJ)": 17.7, "r²SCAN-D4": 20.7, "LC-ωPBE-D3(BJ)": 20.5, "CCSD(T)": 22.7, "ωB97M-V in C-PCM": 18.0}, "energy_without_thermal_terms_by_ωB97M-V_kJ_per_mol": -14.9, "centre": "Si2", "centre's_charge": 0.5, "centre's_neighbours": [{"atoms": "Si2–F5", "group": "F, which leaves", "length_ang": 1.689, "bond_order": 0.55, "charge": -0.55, "hydrogen_bonds_accepted": 1}, {"atoms": "Si2–Si1", "group": "SiH₃", "length_ang": 2.353, "bond_order": 0.97, "charge": 0.4, "angle_from_the_leaving_atom": 106}, {"atoms": "Si2–Si3", "group": "SiH₃", "length_ang": 2.355, "bond_order": 0.97, "charge": 0.39, "angle_from_the_leaving_atom": 106}, {"atoms": "Si2–Si4", "group": "SiH₃", "length_ang": 2.353, "bond_order": 0.97, "charge": 0.4, "angle_from_the_leaving_atom": 106}], "imaginary_modes_counted_as_real_per_cm": ["49i"]}, {"point": "saddle 1", "what": "Between the two ends of its descents, Si2–O6 forms, Si2–F5 breaks and H18 moves from O6 to F5.", "unstable_mode_per_cm": "202i", "that_mode_mostly_changes": ["Si2–O6", "Si2–F5", "O6–H18"], "free_energy_at_25_C_kJ_per_mol": {"ωB97M-V": 182.3, "PBE0-D3(BJ)": 180.7, "r²SCAN-D4": 185.8, "LC-ωPBE-D3(BJ)": 188.3, "CCSD(T)": 194.3, "ωB97M-V in C-PCM": 162.6}, "energy_without_thermal_terms_by_ωB97M-V_kJ_per_mol": 149.7, "centre": "Si2", "centre's_charge": 0.35, "centre's_neighbours": [{"atoms": "Si2–F5", "group": "FH, which leaves", "length_ang": 2.446, "bond_order": 0.14, "charge": -0.5, "hydrogen_bonds_accepted": 0}, {"atoms": "Si2–Si1", "group": "SiH₃", "length_ang": 2.355, "bond_order": 0.98, "charge": 0.47, "angle_from_the_leaving_atom": 132}, {"atoms": "Si2–Si3", "group": "SiH₃", "length_ang": 2.353, "bond_order": 0.97, "charge": 0.48, "angle_from_the_leaving_atom": 80}, {"atoms": "Si2–Si4", "group": "SiH₃", "length_ang": 2.352, "bond_order": 0.98, "charge": 0.48, "angle_from_the_leaving_atom": 81}, {"atoms": "Si2–O6", "group": "OH₂", "length_ang": 2.668, "bond_order": 0.12, "charge": -0.67, "hydrogen_bonds_accepted": 1, "angle_from_the_leaving_atom": 55}], "other_changing_bonds": [{"atoms": "F5–H18", "length_ang": 1.0, "bond_order": 0.57}, {"atoms": "O6–H18", "length_ang": 1.448, "bond_order": 0.22}], "other_imaginary_modes_counted_as_real_per_cm": ["11i"]}, {"point": "the products' complex", "molecules": "Si₄H₁₁O⁺ + HF", "free_energy_at_25_C_kJ_per_mol": {"ωB97M-V": 69.7, "PBE0-D3(BJ)": 65.0, "r²SCAN-D4": 74.5, "LC-ωPBE-D3(BJ)": 67.3, "CCSD(T)": 70.9, "ωB97M-V in C-PCM": 52.7}, "energy_without_thermal_terms_by_ωB97M-V_kJ_per_mol": 40.5, "centre": "Si2", "centre's_charge": 0.38, "centre's_neighbours": [{"atoms": "Si2–F5", "group": "FH, which leaves", "length_ang": 3.961, "bond_order": 0, "charge": -0.46, "hydrogen_bonds_accepted": 1}, {"atoms": "Si2–Si1", "group": "SiH₃", "length_ang": 2.352, "bond_order": 0.98, "charge": 0.43}, {"atoms": "Si2–Si3", "group": "SiH₃", "length_ang": 2.351, "bond_order": 0.98, "charge": 0.44}, {"atoms": "Si2–Si4", "group": "SiH₃", "length_ang": 2.353, "bond_order": 0.97, "charge": 0.42}, {"atoms": "Si2–O6", "group": "OH₂", "length_ang": 1.818, "bond_order": 0.54, "charge": -0.65, "hydrogen_bonds_accepted": 0}], "imaginary_modes_counted_as_real_per_cm": ["52i"]}], "barrier": {"at_25_C_kJ_per_mol": {"ωB97M-V": 182.3, "PBE0-D3(BJ)": 180.7, "r²SCAN-D4": 185.8, "LC-ωPBE-D3(BJ)": 188.3, "CCSD(T)": 194.3, "ωB97M-V in C-PCM": 162.6}, "range_over_the_methods_kJ_per_mol": 31.7, "that_range_as_percent_of_ωB97M-V's_barrier": 17, "by_ωB97M-V_it_runs": "from the separate reactants to saddle 1", "its_parts_by_ωB97M-V_kJ_per_mol": {"energy_in_a_vacuum": -11.9, "the_continuum": 161.6, "zero_point_energy": -1.5, "thermal_enthalpy": -0.7, "minus_T_times_entropy": 34.8}, "the_same_rise_by_the_structures'_B3LYP-D4_kJ_per_mol": 165.5}, "rates": [{"celsius": 25, "barrier_by_ωB97M-V_kJ_per_mol": 182.3, "log10_of_the_rate_per_second_with_1_mol_per_L_of_etchant": {"ωB97M-V": -19.1, "PBE0-D3(BJ)": -18.9, "r²SCAN-D4": -19.8, "LC-ωPBE-D3(BJ)": -20.2, "CCSD(T)": -21.2, "ωB97M-V in C-PCM": -15.7}, "log10_of_the_dilute_rate_constant_from_the_separate_reactants_by_ωB97M-V_L_per_mol_s": -19.1}, {"celsius": 80, "barrier_by_ωB97M-V_kJ_per_mol": 188.7, "log10_of_the_rate_per_second_with_1_mol_per_L_of_etchant": {"ωB97M-V": -15.0, "PBE0-D3(BJ)": -14.8, "r²SCAN-D4": -15.6, "LC-ωPBE-D3(BJ)": -15.9, "CCSD(T)": -16.8, "ωB97M-V in C-PCM": -12.1}}, {"celsius": 160, "barrier_by_ωB97M-V_kJ_per_mol": 197.9, "log10_of_the_rate_per_second_with_1_mol_per_L_of_etchant": {"ωB97M-V": -10.9, "PBE0-D3(BJ)": -10.7, "r²SCAN-D4": -11.3, "LC-ωPBE-D3(BJ)": -11.6, "CCSD(T)": -12.4, "ωB97M-V in C-PCM": -8.5}}], "net_reaction": {"about": "That bond's reaction with the neutral reagent, between separate molecules in the continuum with no explicit water, each at 1 mol/L but for water, which is pure. Against eight measured equilibria, ωB97M-V's net reactions are 28 kJ/mol (109%) too favourable for the four in which HF replaces a borate's OH, and 6 (47%) off on average for the rest. Against the NBS tables (Wagman et al., J. Phys. Chem. Ref. Data 11, Suppl. 2, 1982), ωB97M-V in SMD hydrates a lone HF 14 kJ/mol (43%) too weakly, and a water 4 kJ/mol (16%) too strongly, which by itself makes the side with HF too high.", "smiles": "F[Si]([SiH3])([SiH3])[SiH3] + O >> F + O[Si]([SiH3])([SiH3])[SiH3]", "free_energy_at_25_C_kJ_per_mol": {"ωB97M-V": 31.5, "PBE0-D3(BJ)": 28.7, "r²SCAN-D4": 32.1, "LC-ωPBE-D3(BJ)": 29.7, "CCSD(T)": 30.8, "ωB97M-V in C-PCM": 28.6}, "energy_without_thermal_terms_by_ωB97M-V_kJ_per_mol": 39.8}, "starts_in_the_search": 12941, "series": ["Si–F, with H or SiH₃ on the centre, in which what changes is the number of SiH₃ groups on the centre", "Si(SiH₃)₃–F with each etchant"], "structures_ang": {"the separate cluster": ["F -0.665 1.652 -1.387", "Si -0.177 0.442 -0.370", "Si -0.262 -1.583 -1.567", "Si 2.020 0.928 0.317", "Si -1.659 0.408 1.457", "H 0.639 -1.534 -2.748", "H 0.185 -2.668 -0.656", "H -1.647 -1.870 -2.024", "H 2.937 0.975 -0.852", "H 2.462 -0.149 1.241", "H 2.073 2.232 1.028", "H -1.228 -0.676 2.378", "H -1.630 1.705 2.182", "H -3.047 0.138 1.001"], "the reactants' complex": ["Si -0.893 2.202 0.995", "Si 0.029 0.087 0.530", "Si -1.480 -1.312 -0.614", "Si 0.965 -0.938 2.430", "F 1.314 0.358 -0.531", "O 1.525 0.134 -3.113", "H -1.380 2.835 -0.257", "H -2.033 2.002 1.927", "H 0.122 3.078 1.632", "H -2.647 -1.543 0.275", "H -0.836 -2.610 -0.940", "H -1.930 -0.655 -1.868", "H -0.138 -1.201 3.389", "H 1.615 -2.219 2.052", "H 1.967 -0.038 3.057", "H 0.672 0.411 -3.508", "H 1.672 -0.808 -3.342", "H 1.457 0.216 -2.115"], "saddle 1": ["Si -1.841 1.138 0.855", "Si -0.007 -0.273 0.419", "Si 1.989 0.212 1.568", "Si -0.501 -2.428 -0.383", "F 1.578 -0.345 -1.443", "O -0.121 1.278 -1.748", "H -1.379 2.544 0.901", "H -2.338 0.706 2.188", "H -2.878 0.934 -0.182", "H 2.456 1.529 1.075", "H 2.981 -0.854 1.305", "H 1.635 0.285 3.007", "H -1.109 -2.255 -1.724", "H -1.479 -3.010 0.568", "H 0.741 -3.230 -0.445", "H -0.820 1.153 -2.415", "H 0.078 2.230 -1.716", "H 1.016 0.385 -1.831"], "the products' complex": ["Si 1.455 1.248 1.156", "Si -0.091 0.242 -0.303", "Si 0.148 0.897 -2.548", "Si -2.306 0.251 0.492", "F 0.795 -2.897 1.943", "O 0.438 -1.497 -0.287", "H 2.810 1.211 0.554", "H 1.015 2.650 1.358", "H 1.449 0.514 2.447", "H -0.264 2.321 -2.603", "H -0.734 0.073 -3.411", "H 1.564 0.750 -2.965", "H -3.174 -0.515 -0.436", "H -2.747 1.667 0.553", "H -2.344 -0.355 1.846", "H 0.184 -2.129 -0.990", "H 1.226 -2.426 2.635", "H 0.576 -2.003 0.560"]}, "run_times": ["search by a learned potential (OrbMol-v2) plus a model of solvation, 3 runs (14 to 18 atoms): 19 to 813 s each on 16 vCPUs (AMD EPYC, Intel Xeon).", "convergence of saddles, with the descents to their ends, by B3LYP-D4 in C-PCM water, in PySCF (18 atoms): 431 s on 8 vCPUs (AMD EPYC).", "relaxation of the lowest candidates by B3LYP-D4 in C-PCM water, in PySCF, 2 runs (18 atoms): 383 to 385 s each on 8 vCPUs (AMD EPYC).", "vibrations by B3LYP-D4 in C-PCM water, in PySCF, 5 runs (14 to 18 atoms): 125 to 323 s each on 16 vCPUs (AMD EPYC, Intel Xeon).", "relaxation of the lowest candidates by B3LYP-D4 in C-PCM water, in PySCF, 5 runs (2 to 15 atoms): 12 to 36 s each on 4 vCPUs (AMD EPYC).", "search by a learned potential (OrbMol-v2) plus a model of solvation, 3 runs (2 to 4 atoms): 10 to 19 s each on 4 vCPUs (AMD EPYC).", "vibrations by B3LYP-D4 in C-PCM water, in PySCF, 3 runs (2 to 4 atoms): 7 s each on 4 vCPUs (AMD EPYC, Intel Xeon).", "def2-TZVPD single points in PySCF, in four functionals in SMD water, and in ωB97M-V also in C-PCM and a vacuum, 8 runs (2 to 18 atoms): 11 to 285 s each on 4 vCPUs (AMD EPYC, Intel Xeon)."]}